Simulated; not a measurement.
{"formula": "SnS2", "space_group": "R-3m", "property": "effective masses", "method": {"name": "r²SCAN+rVV10 without spin–orbit coupling or phonons, as the bare bands' conductivity masses, averaged over each edge's carriers at 300 K", "program": "The DFT code and BoltzTraP2 26.3.1", "known_error": "In our tests against HSE06 with spin–orbit coupling, r²SCAN's mean masses were 8% off for the electrons of 12 semiconductors and 13% off for the holes of nine, which were mostly too light."}, "notes": ["A carrier's mass is the harmonic mean over directions.", "The distance to the next band is the least at one k-point, among the states within 0.1 eV of the edge.", "Coordinates of k are in the reciprocal axes of the conventional cell.", "The remaining notes are on the crystal's structure and ground state.", "A crystal with this formula and space group has been made, but this one began from another, predicted structure, and needn't have the same arrangement of atoms.", "The gap in r²SCAN+rVV10 is typically 20 to 30% too narrow, by our tests."], "values": {"electron_mass_mₑ": 0.52, "electron_masses_by_direction_mₑ": {"in the ab plane": 0.37, "along c": 2.2}, "electron_density_of_states_mass_mₑ": 1.9, "effective_density_of_conduction_states_at_300_K_per_cm3": 6.4e+19, "conduction_bottom_at": "zone-boundary point k = (0.5, 0, 0.5)", "distance_to_the_next_conduction_band_eV": 0.25, "hole_mass_mₑ": 1.2, "hole_masses_by_direction_mₑ": {"in the ab plane": 2.4, "along c": 0.57}, "hole_density_of_states_mass_mₑ": 5.3, "effective_density_of_valence_states_at_300_K_per_cm3": 3.1e+20, "valence_top_at": "near k = (0.11, 0.11, 0)", "distance_to_the_next_valence_band_eV": 0.05}, "structure": {"cell": {"a": 3.661, "c": 35.928}, "sites": [["Sn", "6c", 0, 0, 0.0829], ["S", "6c", 0, 0, 0.2097], ["S", "6c", 0, 0, 0.3755]], "relaxed_in": "r²SCAN+rVV10", "starting_structure": "a calculated one from the Open Quantum Materials Database"}, "ground_state": {"method": "r²SCAN+rVV10", "program": "dft", "energy_above_hull_meV_per_atom": 0, "magnetic_order": "none"}, "run_times": {"this_property": ["r²SCAN+rVV10 single point with band energies, 2 runs (6 atoms, 100 k-points): 7 s (bands at 49 k-points) and 7 s (bands at 2 k-points) on 4 vCPUs (AMD EPYC).", "r²SCAN+rVV10 single point with band energies, 5 runs (6 atoms, 100 k-points): from 6 s (bands at 260 k-points) to 9 s (bands at 286 k-points) on 16 vCPUs (AMD EPYC), summing to 38 s.", "BoltzTraP2, band interpolation and Boltzmann transport (6 atoms, 7 bands, 814 irreducible k-points): 49 s on 4 vCPUs (AMD EPYC).", "Together these used 14 vCPU-minutes."]}}